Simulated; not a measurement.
{"material": "amorphous Ta₅₈Ga₁₉Ti₁₆Nb₇ oxide", "nominal_atomic_percent": {"Ga": 5.88, "Nb": 2.17, "O": 69.04, "Ta": 17.96, "Ti": 4.95}, "how_its_cells_were_made": "The learned potential PET-MAD-S 1.6 cooled 6 melts of about 100 atoms (starting temperature 3800 to 4200 K) at 83 to 93 K/ps, with its pressure corrected to DFT's, to 45% of their starting temperature, and then to 300 K in a few ps. VASP, in r²SCAN+rVV10 without spin, then relaxed each glass's atoms and volume at 0 K. Springs kept the hot anions from pairing. So fast a quench leaves more disorder than a real glass has, and the composition may really crystallise or unmix.", "cell": "Number 6 of 6. One cell's values scatter about the glass's.", "atoms_in_the_cell": {"Ga": 6, "Nb": 2, "O": 69, "Ta": 18, "Ti": 5}, "structure": {"method": "A learned potential's quench, last relaxed in r²SCAN+rVV10 by our DFT code.", "cubic_cell_side_angstrom": 11.142, "positions_angstrom": {"Ga": [[10.0, 8.94, 8.57], [2.51, 0.83, 6.6], [7.05, 4.9, 3.86], [1.94, 7.94, 8.54], [0.14, 5.96, 8.56], [3.67, 8.21, 2.57]], "Nb": [[8.36, 6.25, 10.12], [7.09, 8.1, 2.05]], "O": [[7.57, 7.15, 0.6], [7.58, 8.01, 5.82], [7.45, 1.65, 3.82], [5.89, 5.46, 5.35], [5.62, 10.92, 0.06], [5.72, 3.52, 3.87], [0.05, 4.95, 7.03], [1.8, 3.33, 8.26], [9.05, 7.93, 9.72], [5.28, 8.31, 1.7], [10.12, 1.87, 3.28], [3.81, 2.13, 6.37], [0.87, 1.53, 6.43], [1.91, 8.15, 3.78], [5.07, 10.99, 8.21], [5.85, 0.5, 5.79], [0.1, 7.72, 8.0], [4.16, 7.25, 4.15], [3.02, 1.39, 1.5], [10.36, 5.06, 3.18], [8.51, 4.25, 4.81], [5.44, 0.62, 2.68], [10.99, 9.57, 4.86], [10.71, 10.68, 8.98], [1.07, 5.74, 4.63], [6.0, 3.22, 6.55], [9.79, 5.35, 9.34], [6.93, 6.35, 8.82], [3.36, 5.14, 5.74], [10.61, 3.29, 5.5], [9.97, 2.91, 0.72], [9.5, 0.27, 1.02], [10.18, 2.08, 8.41], [9.21, 5.27, 0.69], [2.65, 7.72, 1.11], [4.86, 3.09, 1.47], [6.81, 6.69, 3.43], [7.43, 3.98, 2.2], [4.61, 2.43, 8.94], [7.32, 1.85, 0.81], [2.94, 4.0, 10.89], [1.24, 8.98, 9.97], [8.85, 8.26, 3.28], [9.13, 9.9, 7.21], [4.36, 6.39, 10.51], [7.36, 4.4, 10.36], [8.24, 11.02, 9.79], [5.88, 9.18, 4.2], [1.03, 3.12, 1.85], [3.2, 10.53, 10.83], [2.34, 0.1, 8.29], [7.36, 1.45, 8.11], [8.23, 10.43, 4.61], [3.07, 5.23, 1.93], [9.06, 1.22, 6.19], [9.84, 6.94, 5.53], [3.26, 3.16, 3.86], [4.32, 5.21, 8.25], [7.47, 9.96, 1.73], [5.09, 7.51, 6.93], [1.85, 6.18, 9.37], [3.68, 8.48, 8.94], [3.22, 10.03, 2.63], [0.74, 11.13, 2.64], [0.75, 5.72, 0.54], [0.84, 0.93, 11.1], [2.53, 10.73, 5.26], [6.01, 8.59, 9.68], [2.29, 7.69, 6.69]], "Ta": [[1.46, 10.0, 3.97], [6.49, 10.97, 4.21], [4.55, 3.74, 5.36], [9.19, 8.78, 4.98], [9.05, 2.31, 4.7], [5.17, 6.96, 8.82], [10.81, 4.57, 1.47], [5.93, 7.39, 5.25], [4.78, 9.97, 9.71], [9.1, 0.53, 8.08], [2.67, 6.12, 0.24], [10.46, 5.25, 5.16], [10.93, 1.25, 1.54], [3.39, 3.83, 9.09], [3.02, 3.31, 2.04], [2.53, 6.77, 5.16], [5.65, 1.6, 7.47], [1.38, 10.8, 9.81]], "Ti": [[0.23, 2.91, 7.27], [7.68, 0.05, 0.35], [6.24, 2.4, 2.35], [4.02, 11.13, 1.37], [8.15, 3.62, 0.53]]}}, "density": {"method": "The volume that VASP's r²SCAN+rVV10 gave after the learned potential's quench.", "known_error": "It was 4% from the measured density (root mean square) in 45 oxide glasses and dense films.", "g_per_cm3": 6.25}, "thermal_conductivity": {"method": "Calculated by the harmonic theory of Allen and Feldman, in r²SCAN+rVV10 without spin, by our plane-wave PAW DFT code. That relaxed the cell's atoms again at its volume, to 0.003 eV/Å, and found its force constants by perturbation theory, at 500 eV and Γ. They were interpolated to 4×4×4 wavevectors, with the long-ranged forces of the Born charges. A mode's diffusivity sums its couplings to the others by the heat flux, and we gave that sum's delta function a Gaussian's standard deviation of 1.1 meV, which is four spacings of the lower half of the modes. The modes have Bose–Einstein statistics, and the structure is frozen at every temperature. Anharmonicity, the long free paths of sound waves, any electrons' heat and a film's interfaces are left out.", "known_error": "It usually reads low, and it failed its check on films. For about 55 bulk oxide glasses at room temperature, it gave a median 0.8 of the measured value, and 0.65 to 1.1 for eight in ten. About a quarter of those were measured as diffusivities, which we multiplied by our own heat capacities. For 19 oxide and nitride films the median was 0.8 too, but that range was 0.5 to 1.6, and it predicted the changes between one laboratory's films no better than assuming none. In–Zn and In–Ga–Zn oxides read 0.45 to 0.75, and no oxide of Hf or Zr could be checked. Other temperatures are nearly unchecked, and the cold values can be much lower still, as Si₃N₄'s was at 100 K.", "cautions": ["Some of these results are doubtful; see the notes after them."], "at_300_k_w_per_m_k": 0.746, "along_x_y_and_z_at_300_k_w_per_m_k": [0.776, 0.744, 0.717], "by_temperature_w_per_m_k": {"100 K": 0.392, "150 K": 0.529, "200 K": 0.625, "250 K": 0.694, "300 K": 0.746, "400 K": 0.814, "500 K": 0.854, "600 K": 0.879}, "notes_on_the_results": {"cautions": ["In this cell, some interpolated modes away from Γ are imaginary, and are left out.", "In this cell, halving or doubling the Gaussian changes the value at 100 K by 12%."]}}, "dielectric_response": {"method": "Perturbation theory in r²SCAN+rVV10 by our DFT code, on a shifted 2×2×2 mesh, with the ions' part from the harmonic modes at Γ. One soft mode can dominate that part in a cell.", "known_error": "These weren't themselves checked against measurements. In 356 oxide cells both constants were a median 2% above those of a method in VASP, whose static constant erred by about 25% against measured oxides. That one was 1.6 to 1.8 times too high for five of nine films with much La or Zr, and only 0.4 to 0.6 of the four highest measured constants, those of Nb₂O₅, SrTa₂O₆, LaLuO₃ and a bismuth borate.", "electronic_dielectric_constant": 4.17, "static_dielectric_constant": 17.3, "mean_born_charges_e": {"Ga": 3.35, "Nb": 6.22, "O": -2.44, "Ta": 6.19, "Ti": 4.83}}, "run_times": ["r²SCAN+rVV10 relaxation, perturbation theory with a field and Allen–Feldman sums in our DFT code (100 atoms): 597 s on 16 vCPUs (AMD EPYC)."]}